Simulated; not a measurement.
{"formula": "KInP2O7", "space_group": "P2_1/c", "property": "effective masses", "method": {"name": "r²SCAN without spin–orbit coupling or phonons, as the bare bands' conductivity masses, averaged over each edge's carriers at 300 K", "program": "The DFT code and BoltzTraP2 26.3.1", "known_error": "We have no test on bands as narrow as its holes', whose masses depend strongly on the functional, and whose real carriers often hop as small polarons, while in our tests the electrons' masses of 12 semiconductors were 8% off HSE06's."}, "notes": ["A carrier's mass is the harmonic mean over directions.", "The distance to the next band is the least at one k-point, among the states within 0.1 eV of the edge.", "Values are capped at 50 mₑ. A heavier mass is only rough, and the interpolation's noise can make it far too light.", "Coordinates of k are in the reciprocal axes of the conventional cell.", "The remaining notes are on the crystal's structure and ground state.", "The gap in r²SCAN is typically 20 to 30% too narrow, by our tests."], "structure": {"cell": {"a": 7.421, "b": 10.495, "c": 8.462, "beta": 106.81}, "sites": [["K", "4e", 0.1717, 0.1781, 0.0604], ["In", "4e", 0.2351, 0.5983, 0.2576], ["P", "4e", 0.1293, 0.6013, 0.8227], ["P", "4e", 0.4446, 0.6411, 0.6945], ["O", "4e", 0.0109, 0.0027, 0.2156], ["O", "4e", 0.0689, 0.7316, 0.7448], ["O", "4e", 0.1285, 0.5968, 0.999], ["O", "4e", 0.3235, 0.6075, 0.5229], ["O", "4e", 0.3427, 0.5757, 0.8192], ["O", "4e", 0.3586, 0.0846, 0.7611], ["O", "4e", 0.4623, 0.717, 0.2359]], "relaxed_in": "r²SCAN", "starting_structure": "a measured one from the Crystallography Open Database"}, "values": {"electron_mass_mₑ": 0.54, "electron_masses_by_direction_mₑ": {"along b": 0.46, "along [10−1]": 0.57, "at 7° from [101]": 0.6}, "electron_density_of_states_mass_mₑ": 0.53, "effective_density_of_conduction_states_at_300_K_per_cm3": 9.8e+18, "conduction_bottom_at": "Γ", "distance_to_the_next_conduction_band_eV": 1.08, "hole_mass_mₑ": 5.0, "hole_masses_by_direction_mₑ": {"at 2° from c": 2.9, "along b": 4.2, "at 2° from the normal to the bc plane": "over 50"}, "hole_density_of_states_mass_mₑ": 6.9, "effective_density_of_valence_states_at_300_K_per_cm3": 4.5e+20, "valence_top_at": "zone-boundary point k = (0.5, 0, 0)", "distance_to_the_next_valence_band_eV": 0.0}, "ground_state": {"method": "r²SCAN", "program": "dft", "energy_above_hull_meV_per_atom": 0, "magnetic_order": "none"}, "notes_on_the_results": {"notes": ["The valence band comes within 0.02 eV of its top at Γ too.", "Holes, whose edge lies at the zone-boundary point k = (0.5, 0, 0): 2.85 mₑ at 2° from c, 4.20 along b and 74 at 2° from the normal to the bc plane, with a harmonic mean of 4.98. Their band comes within 0.02 eV of that edge at Γ, where the gap counts as direct. Their density-of-states mass, with all bands and valleys, is 6.85 mₑ. At the edge's own wavevector, the next band lies 0.19 eV lower. Among the states within 0.1 eV of the edge, that vertical distance falls to zero."]}, "run_times": {"this_property": ["r²SCAN single point with band energies, 6 runs (44 atoms, 20 k-points): from 10 s (bands at 1 k-point) to 2.5 min (bands at 320 k-points) on 16 vCPUs (AMD EPYC), summing to 6.7 min.", "BoltzTraP2, band interpolation and Boltzmann transport (44 atoms, 9 bands, 474 irreducible k-points): 4 s on 4 vCPUs (Intel Xeon).", "Together these used 1.8 vCPU-hours."]}}